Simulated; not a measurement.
{"formula": "NbRh4Pt4", "space_group": "I4/mmm", "property": "Bader charges", "method": {"name": "r²SCAN, with Bader's analysis of the density", "program": "our DFT code", "known_error": "In our tests on over 100 crystals, our DFT code's and VASP's mean charges of an element differed by 0.01 e in the median, and by about 0.3 e at most, in perchlorates, where our DFT code's match a calculation with all the electrons."}, "notes": ["A Bader charge is not an oxidation state: in a salt it's usually smaller, and in an alloy it also counts how the atoms share the space.", "Our own script averages the atoms' charges, and gives any maximum of the density on a bond between two like atoms of a non-metal or metalloid to those atoms.", "Electrons between the atoms, as in an electride, count as an atom's unless the density has a maximum there.", "The values leave out spin–orbit coupling."], "values": {"mean_charges_e": {"Nb": 1.65, "Rh": -0.05, "Pt": -0.36}, "mean_basin_volumes_Å3": {"Nb": 11.1, "Rh": 14.1, "Pt": 16.3}}, "structure": {"cell": {"a": 8.287, "c": 3.863}, "sites": [["Nb", "2a", 0, 0, 0], ["Rh", "8h", 0.3385, 0.3385, 0], ["Pt", "8i", 0.3279, 0, 0]], "relaxed_in": "r²SCAN", "starting_structure": "a calculated one, made by putting other elements into a structure from the Materials Project or the Crystallography Open Database and relaxing it with the learned potential PET-OMat"}, "ground_state": {"method": "r²SCAN", "program": "our DFT code", "energy_above_hull_meV_per_atom": 0, "magnetic_order": "none"}, "run_times": {"this_property": ["Our DFT code, r²SCAN single point with Bader charges (9 atoms, 648 k-points): 26 s on 4 vCPUs (AMD EPYC)."]}}